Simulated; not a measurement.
{"material": "W(110) on ZrO₂(001) (tetragonal zirconia structure)", "family": "metal films on oxides and halides", "design": {"metal": "W(110)", "substrate": "t-ZrO2(001)"}, "interface": "W(110) on ZrO₂(001) (tetragonal zirconia structure)", "metal_structure": "bcc", "model": "A clean film on a clean face, at 0 K. It is strained to a common cell with at least six of its atoms to a layer, and never to a smaller one or a multiple of that, even where the two lattices match, so it usually meets the face at many different sites. The work of adhesion is the work to part them, or twice the metal's surface energy if that is less. The contact angle follows from it by the Young–Dupré equation.", "method": "r²SCAN+rVV10 with PAW at 450 eV, in the DFT code. The learned potential PET-MAD searched for the face's reconstruction and the film's placing, and DFT relaxed the lowest that it found, with the ceramic's lower half held and the film's outer layers rigid. There is no dipole correction. Each material's crystal and surface energy, and an insulator's band edges, were calculated once beforehand, and aren't among this design's timed runs.", "check_against_measurements": {"summary": "The work of adhesion was compared with published wetting, mostly read at second hand (Harding 1970, Ogino 1973, Li 1992, Gladkikh 2015, and others). Nearly all is of liquid drops, whose works were divided by 0.78, the median ratio of the liquids' measured tensions to the calculated surface energies. On 46 pairs, changes were 0.73 J/m² off, against 0.84 for predicting none, but changes of substrate alone were no better than predicting none, and Fe, Co and Ni on silica came out about 1 J/m² too low. So the least change is supported only for a change of metal. A single contact angle, fitted to all pairs, does better, at 0.60. Pairs that reacted in the laboratory were left out, though some are allowed here, such as Ti on MgO. The angle was not scored, and the height and the barrier are unchecked. Three pairs that were found later, on Y₂O₃ and BaTiO₃, were missed by 0.4 to 0.6 J/m², and leave those figures nearly as they are. Only 16 of the listed crystals were compared, so the rest are unchecked, as are films of Sb, Bi and compounds.", "properties": {"work of adhesion": {"bar": "missed, with an error in a change of 0.73 J/m² where at most 0.45 was allowed, and 73% of signs right where 80% were needed", "least_change_taken_as_resolved": "0.8 J/m²"}}, "failed": {"a work of adhesion's change between two substrates": "an error in a change of 0.68 J/m², against a bar of 0.45 and 0.60 for predicting no change"}}, "caution": "Some of these results are doubtful; see the notes after them.", "work_of_adhesion_J_per_m2": 2.13, "work_to_part_J_per_m2": 2.13, "work_to_part_before_sides_relax_J_per_m2": 2.96, "work_to_part_by_PET_MAD_J_per_m2": 1.59, "given_back_as_sides_relax_J_per_m2": {"film": 0.16, "ceramic": 0.68}, "contact_angle_degrees": 117, "metal_surface_energy_J_per_m2": 3.91, "ceramic_surface_energy_mean_of_both_faces_J_per_m2": 1.67, "first_layer_above_highest_ceramic_atom_angstrom": 1.57, "first_layer_to_nearest_ceramic_atom": {"W–O": {"least_angstrom": 1.98, "mean_angstrom": 2.33, "film_atoms": 13, "film_atoms_near_the_least": 9, "near_means_within_angstrom": 0.35}, "W–Zr": {"least_angstrom": 2.99, "mean_angstrom": 3.19, "film_atoms": 13, "film_atoms_near_the_least": 11, "near_means_within_angstrom": 0.35}}, "in_the_top_angstrom_of_a_cell_of_the_bare_face": "1 O and 1 Zr", "area_angstrom2": 90.4, "film_principal_strains": [0.0068, -0.0226], "angle_as_laid_between_film_shortest_in_plane_bond_and_face_shortest_repeat_degrees": 24.0, "k_mesh": [3, 2, 1], "electron_barrier_with_HSE06_edges_eV": 1.59, "ceramic_HSE06_gap_on_its_mesh_eV": 5.71, "barrier_range_over_the_middle_atoms_eV": 0.33, "barrier_definition": "The bulk's HSE06 conduction edge, lined up on the electrostatic potential at the slab's middle atoms, less the slab's r²SCAN+rVV10 Fermi level. The range is the span of those atoms' line-ups. That span is between single sites of a thin, relaxed slab, and isn't the mean's error. In 173 test designs the innermost atoms alone moved the mean by at most about 0.25 eV.", "bulk_HSE06_and_r2SCAN_edges_seconds_on_16_CPUs": 43, "structure_relaxed_by_PET_MAD": {"cell_angstrom": [[3.593, 7.187, 0.0], [-10.78, 3.593, 0.0], [0.0, 0.0, 29.467]], "elements": ["O", "O", "O", "O", "O", "O", "O", "Zr", "Zr", "Zr", "Zr", "Zr", "Zr", "Zr", "O", "O", "O", "O", "O", "O", "O", "O", "O", "O", "O", "O", "O", "O", "Zr", "Zr", "Zr", "Zr", "Zr", "Zr", "Zr", "O", "O", "O", "O", "O", "O", "O", "O", "O", "O", "O", "O", "O", "O", "Zr", "Zr", "Zr", "Zr", "Zr", "Zr", "Zr", "O", "O", "O", "O", "O", "O", "O", "O", "O", "O", "O", "O", "O", "O", "Zr", "Zr", "Zr", "Zr", "Zr", "Zr", "Zr", "O", "O", "O", "O", "O", "O", "O", "W", "W", "W", "W", "W", "W", "W", "W", "W", "W", "W", "W", "W", "W", "W", "W", "W", "W", "W", "W", "W", "W", "W", "W", "W", "W", "W", "W", "W", "W", "W", "W", "W", "W", "W", "W", "W", "W", "W", "W", "W", "W", "W", "W", "W", "W", "W", "W", "W", "W", "W", "W"], "positions_angstrom": [[-5.426, 3.592, 5.5], [-5.426, 7.185, 5.5], [-1.832, 3.592, 5.5], [-1.832, 7.185, 5.5], [-9.019, 3.592, 5.5], [1.761, 3.592, 5.5], [1.761, 7.185, 5.5], [-7.224, 3.592, 6.444], [-7.224, 7.185, 6.444], [-3.631, 3.592, 6.444], [-3.631, 7.185, 6.444], [3.556, 7.185, 6.444], [-0.037, 3.592, 6.444], [-0.037, 7.185, 6.444], [-7.218, 5.389, 7.387], [-7.218, 8.982, 7.387], [-3.624, 5.389, 7.387], [-3.624, 8.982, 7.387], [-0.031, 1.795, 7.387], [-0.031, 5.389, 7.387], [-3.624, 1.795, 7.387], [-5.412, 3.592, 8.101], [-5.412, 7.186, 8.101], [-1.818, 3.592, 8.101], [-1.818, 7.186, 8.101], [-9.006, 3.592, 8.101], [1.775, 3.592, 8.101], [1.775, 7.186, 8.101], [-5.389, 5.389, 9.085], [-5.389, 8.983, 9.085], [-1.796, 5.389, 9.085], [-1.796, 8.983, 9.085], [-8.983, 5.389, 9.085], [1.798, 5.389, 9.085], [-1.796, 1.796, 9.085], [-7.187, 5.39, 10.118], [-7.187, 8.984, 10.118], [-3.594, 5.39, 10.118], [-3.594, 8.984, 10.118], [0.0, 1.797, 10.118], [-0.0, 5.39, 10.118], [-3.594, 1.797, 10.118], [-5.402, 3.607, 10.751], [-5.402, 7.197, 10.733], [-1.797, 3.594, 10.727], [-1.813, 7.184, 10.739], [-8.98, 3.578, 10.753], [1.767, 3.581, 10.751], [1.784, 7.211, 10.766], [-7.167, 3.633, 11.74], [-7.2, 7.202, 11.695], [-3.576, 3.628, 11.691], [-3.601, 7.192, 11.7], [-7.168, 10.754, 11.693], [-0.009, 3.571, 11.749], [-0.008, 7.2, 11.712], [-7.423, 5.424, 12.699], [-7.566, 8.989, 12.634], [-3.784, 5.412, 12.697], [-3.663, 8.977, 12.82], [-0.158, 1.727, 12.794], [-0.131, 5.397, 12.761], [-3.828, 1.835, 12.688], [-5.67, 3.682, 13.449], [-5.538, 7.25, 13.387], [-1.894, 3.597, 13.355], [-1.945, 7.162, 13.398], [-9.151, 3.525, 13.45], [1.5, 3.577, 13.46], [1.456, 7.228, 13.516], [-5.442, 5.472, 14.366], [-5.253, 8.964, 14.472], [-1.773, 5.391, 14.351], [-1.882, 8.997, 14.273], [-9.148, 5.356, 14.346], [1.748, 5.388, 14.321], [-1.918, 1.834, 14.371], [-7.333, 5.757, 15.175], [-7.17, 9.011, 15.092], [-3.597, 5.028, 15.149], [-3.511, 9.553, 15.553], [-0.192, 2.102, 15.464], [-0.007, 5.099, 15.512], [-3.741, 2.303, 15.134], [-9.64, 7.923, 17.26], [-11.636, 9.819, 17.185], [-3.318, 5.135, 17.123], [-5.212, 7.095, 17.351], [-7.174, 9.023, 17.079], [-9.108, 10.919, 17.392], [-10.99, 12.826, 17.109], [-2.738, 8.159, 17.153], [-4.684, 10.151, 17.26], [-6.564, 12.056, 17.238], [-12.115, 6.745, 17.293], [-2.176, 11.16, 17.404], [-7.701, 5.963, 17.13], [-9.899, 6.371, 19.478], [-11.88, 8.306, 19.458], [-3.554, 3.6, 19.478], [-5.501, 5.531, 19.476], [-7.439, 7.477, 19.481], [-9.367, 9.399, 19.473], [-11.331, 11.336, 19.483], [-3.002, 6.647, 19.481], [-4.96, 8.589, 19.468], [-6.874, 10.514, 19.494], [-8.823, 12.461, 19.477], [-2.444, 9.67, 19.476], [-4.411, 11.626, 19.497], [-9.648, 7.889, 21.731], [-11.583, 9.824, 21.731], [-3.29, 5.125, 21.731], [-5.225, 7.06, 21.731], [-7.16, 8.995, 21.731], [-9.095, 10.93, 21.731], [-11.03, 12.865, 21.731], [-2.737, 8.166, 21.731], [-4.672, 10.101, 21.731], [-6.607, 12.036, 21.731], [-12.135, 6.784, 21.731], [-2.184, 11.206, 21.731], [-7.713, 5.954, 21.731], [-9.924, 6.369, 23.967], [-11.859, 8.304, 23.967], [-3.566, 3.605, 23.967], [-5.501, 5.54, 23.967], [-7.436, 7.475, 23.967], [-9.371, 9.41, 23.967], [-11.306, 11.345, 23.967], [-3.014, 6.646, 23.967], [-4.948, 8.58, 23.967], [-6.883, 10.515, 23.967], [-8.818, 12.45, 23.967], [-2.461, 9.686, 23.967], [-4.396, 11.621, 23.967]]}, "structure_relaxed_by_DFT": {"cell_angstrom": [[3.593, 7.187, 0.0], [-10.78, 3.593, 0.0], [0.0, 0.0, 29.467]], "elements": ["O", "O", "O", "O", "O", "O", "O", "Zr", "Zr", "Zr", "Zr", "Zr", "Zr", "Zr", "O", "O", "O", "O", "O", "O", "O", "O", "O", "O", "O", "O", "O", "O", "Zr", "Zr", "Zr", "Zr", "Zr", "Zr", "Zr", "O", "O", "O", "O", "O", "O", "O", "O", "O", "O", "O", "O", "O", "O", "Zr", "Zr", "Zr", "Zr", "Zr", "Zr", "Zr", "O", "O", "O", "O", "O", "O", "O", "O", "O", "O", "O", "O", "O", "O", "Zr", "Zr", "Zr", "Zr", "Zr", "Zr", "Zr", "O", "O", "O", "O", "O", "O", "O", "W", "W", "W", "W", "W", "W", "W", "W", "W", "W", "W", "W", "W", "W", "W", "W", "W", "W", "W", "W", "W", "W", "W", "W", "W", "W", "W", "W", "W", "W", "W", "W", "W", "W", "W", "W", "W", "W", "W", "W", "W", "W", "W", "W", "W", "W", "W", "W", "W", "W", "W", "W"], "positions_angstrom": [[-5.426, 3.592, 5.5], [-5.426, 7.185, 5.5], [-1.832, 3.592, 5.5], [-1.832, 7.185, 5.5], [-9.019, 3.592, 5.5], [1.761, 3.592, 5.5], [1.761, 7.185, 5.5], [-7.224, 3.592, 6.444], [-7.224, 7.185, 6.444], [-3.631, 3.592, 6.444], [-3.631, 7.185, 6.444], [3.556, 7.185, 6.444], [-0.037, 3.592, 6.444], [-0.037, 7.185, 6.444], [-7.218, 5.389, 7.387], [-7.218, 8.982, 7.387], [-3.624, 5.389, 7.387], [-3.624, 8.982, 7.387], [-0.031, 1.795, 7.387], [-0.031, 5.389, 7.387], [-3.624, 1.795, 7.387], [-5.412, 3.592, 8.101], [-5.412, 7.186, 8.101], [-1.818, 3.592, 8.101], [-1.818, 7.186, 8.101], [-9.006, 3.592, 8.101], [1.775, 3.592, 8.101], [1.775, 7.186, 8.101], [-5.389, 5.389, 9.085], [-5.389, 8.983, 9.085], [-1.796, 5.389, 9.085], [-1.796, 8.983, 9.085], [-8.983, 5.389, 9.085], [1.798, 5.389, 9.085], [-1.796, 1.796, 9.085], [-7.187, 5.39, 10.118], [-7.187, 8.984, 10.118], [-3.594, 5.39, 10.118], [-3.594, 8.984, 10.118], [0.0, 1.797, 10.118], [0.0, 5.39, 10.118], [-3.594, 1.797, 10.118], [-5.398, 3.609, 10.712], [-5.398, 7.198, 10.703], [-1.796, 3.599, 10.713], [-1.805, 7.196, 10.706], [-8.974, 3.59, 10.742], [1.777, 3.585, 10.72], [1.795, 7.208, 10.722], [-7.164, 3.664, 11.759], [-7.209, 7.229, 11.711], [-3.593, 3.643, 11.717], [-3.606, 7.232, 11.695], [-7.177, 10.784, 11.712], [-0.013, 3.583, 11.761], [-0.005, 7.206, 11.716], [-7.284, 5.445, 12.707], [-7.422, 9.017, 12.626], [-3.584, 5.46, 12.687], [-3.565, 9.006, 12.813], [-0.027, 1.759, 12.786], [-0.019, 5.403, 12.742], [-3.68, 1.837, 12.67], [-5.453, 3.702, 13.336], [-5.408, 7.27, 13.33], [-1.768, 3.592, 13.328], [-1.764, 7.207, 13.352], [-9.015, 3.559, 13.443], [1.692, 3.599, 13.401], [1.656, 7.231, 13.417], [-5.324, 5.514, 14.33], [-5.166, 8.99, 14.473], [-1.734, 5.41, 14.284], [-1.82, 9.035, 14.235], [-9.051, 5.407, 14.344], [1.834, 5.412, 14.31], [-1.846, 1.812, 14.343], [-7.183, 5.427, 15.214], [-7.075, 8.855, 15.038], [-3.523, 4.918, 15.07], [-3.399, 9.718, 15.581], [-0.14, 2.205, 15.439], [0.048, 5.186, 15.434], [-3.669, 2.197, 15.089], [-9.621, 7.868, 17.173], [-11.626, 9.761, 17.121], [-3.316, 5.05, 17.046], [-5.208, 7.022, 17.231], [-7.171, 8.959, 17.016], [-9.086, 10.86, 17.282], [-10.962, 12.76, 17.067], [-2.753, 8.092, 17.055], [-4.717, 10.077, 17.226], [-6.579, 11.988, 17.15], [-12.119, 6.686, 17.243], [-2.2, 11.1, 17.276], [-7.74, 5.921, 17.116], [-9.917, 6.308, 19.382], [-11.888, 8.261, 19.368], [-3.573, 3.543, 19.374], [-5.506, 5.475, 19.375], [-7.456, 7.427, 19.392], [-9.374, 9.34, 19.381], [-11.339, 11.287, 19.385], [-3.016, 6.584, 19.377], [-4.965, 8.528, 19.371], [-6.886, 10.456, 19.411], [-8.834, 12.398, 19.39], [-2.454, 9.614, 19.369], [-4.415, 11.575, 19.393], [-9.66, 7.834, 21.632], [-11.595, 9.769, 21.632], [-3.302, 5.07, 21.632], [-5.237, 7.005, 21.632], [-7.172, 8.94, 21.632], [-9.107, 10.875, 21.632], [-11.042, 12.81, 21.632], [-2.749, 8.111, 21.632], [-4.684, 10.046, 21.632], [-6.619, 11.98, 21.632], [-12.148, 6.728, 21.632], [-2.196, 11.151, 21.632], [-7.725, 5.899, 21.632], [-9.936, 6.314, 23.867], [-11.871, 8.249, 23.867], [-3.579, 3.55, 23.867], [-5.514, 5.485, 23.867], [-7.449, 7.42, 23.867], [-9.384, 9.354, 23.867], [-11.318, 11.289, 23.867], [-3.026, 6.59, 23.867], [-4.961, 8.525, 23.867], [-6.896, 10.46, 23.867], [-8.831, 12.395, 23.867], [-2.473, 9.631, 23.867], [-4.408, 11.566, 23.867]]}, "notes_on_the_results": {"warnings": ["The ceramic's top, from which the height is taken, is at its highest O, and 0.26 Å above the bare face's. Of the atoms in its outer 1 Å, 3 of 7 O have risen by 0.11 to 0.26 Å, 4 of 7 O have sunk by 0.10 to 0.28 Å and 1 of 7 Zr has sunk by 0.14 Å. The rest have kept their heights within 0.1 Å."]}, "run_times": ["search of a film's placings with PET-MAD (136 atoms): 100 s on 16 vCPUs (AMD EPYC).", "r²SCAN+rVV10 relaxation of a slab, 5 runs (52 to 136 atoms): 28 to 423 s each on 16 vCPUs (AMD EPYC, Intel Xeon).", "r²SCAN+rVV10 levels of a slab (136 atoms): 58 s on 16 vCPUs (AMD EPYC)."]}